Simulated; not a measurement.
{"formula": "CsGdSeS", "space_group": "P6_3mc", "property": "magnetic ground state among collinear orders", "method": {"name": "r²SCAN+rVV10", "program": "dft", "known_error": "On compounds whose moments are Gd's in our tests, it told rightly whether a magnet has a net moment or is an antiferromagnet in 74 of 88, and gave a net moment to 14 of the 68 antiferromagnets. Its competing phases and elements may have used any of our builds. Put on one zero, their energies agreed within 0.13 meV per atom in nine of ten, but about one magnetic run in fifty ended in another state."}, "notes": ["The moments are spins alone, and a site's is that within a sphere whose radius is about 0.4 of its atom's shortest bond.", "The gap in r²SCAN+rVV10 is typically 20 to 30% too narrow, by our tests.", "The nearest spins form triangles, whose three spins can't all be opposed. So a non-collinear order, which this search leaves out, may be lower."], "caution": "Some of these results are doubtful; see the notes after them.", "values": {"magnetic_order": "antiferromagnetic", "kind_of_order_is_decided_in_this_method": true, "net_moment_μB_per_formula_unit": 0.0, "site_moments_μB": {"Gd": [6.98, -6.98]}, "list_of_orders": [{"order": "the ground state's order (spins opposed in 2/3 of the Gd–Gd pairs at 4.18 Å, 2/3 at 7.23 Å and all at 8.16 Å)", "energy_meV_per_magnetic_atom": -2.0}, {"order": "spins opposed in 2/3 of the Gd–Gd pairs at 4.18 Å, 2/3 at 7.23 Å and half at 8.16 Å", "energy_meV_per_magnetic_atom": -2.0}, {"order": "spins opposed in 2/3 of the Gd–Gd pairs at 4.18 Å, 2/3 at 7.23 Å and none at 8.16 Å", "energy_meV_per_magnetic_atom": -2.0}, {"order": "spins opposed in 2/3 of the Gd–Gd pairs at 4.18 Å, 1/3 at 7.23 Å and none at 8.16 Å", "energy_meV_per_magnetic_atom": -1.9}, {"order": "parallel spins", "energy_meV_per_magnetic_atom": 0}]}, "structure": {"cell": {"a": 4.176, "c": 16.322}, "sites": [["Cs", "2b", "1/3", "2/3", 0], ["Gd", "2a", 0, 0, 0.2427], ["Se", "2b", "1/3", "2/3", 0.3415], ["S", "2b", "1/3", "2/3", 0.6548]], "relaxed_in": "r²SCAN+rVV10", "starting_structure": "a calculated one from the Open Quantum Materials Database"}, "ground_state": {"method": "r²SCAN+rVV10", "program": "dft", "energy_above_hull_meV_per_atom": 4}, "notes_on_the_results": {"notes": ["By their coarse meshes of k-points, the list's energies can be several meV off.", "Spins are opposed in 2/3 of the Gd–Gd pairs at 4.18 Å. The spins form alternating (102) layers, 3.3 Å apart.", "This is the lowest state found from seven collinear starts. The list's distances and energies, per Gd, are from rougher runs with fewer k-points, on the structure relaxed from parallel spins. With the full k-points, and relaxed only where that promised a gain, this state lies 1.9 meV per Gd below parallel spins. Relaxing this order promised next to no gain, so its structure is the one to which the parallel start relaxed. The list leaves out further states, from 0.0 up."]}}